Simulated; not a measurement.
{"formula": "YZr3N4", "space_group": "Pm-3m", "property": "plasma frequency and Fermi velocity", "method": {"name": "r²SCAN", "program": "The DFT code and BoltzTraP2 26.3.1", "known_error": "In our tests on 28 metals, its plasma frequencies missed the measured ones by 13% in the median and were mostly too high, most of all in the magnets Fe and FeSn, at 1.7 and 2.6 times the measured."}, "notes": ["BoltzTraP2 interpolated the bands from 85 irreducible k-points. The sums over the Fermi surface are at 300 K, without spin–orbit coupling. The plasma frequency is Drude's, unscreened. All electrons are taken to have one mean free path λ, which isn't calculated. Correlations that make electrons heavier are left out."], "values": {"plasma_frequency_eV": 7.27, "rms_fermi_velocity_1e5_m_per_s": 9.61, "resistivity_times_mean_free_path_1e-16_ohm_m2": 9.04}, "structure": {"cell": {"a": 4.653}, "sites": [["Y", "1a", 0, 0, 0], ["Zr", "3c", 0, 0.5, 0.5], ["N", "1b", 0.5, 0.5, 0.5], ["N", "3d", 0.5, 0, 0]], "relaxed_in": "r²SCAN", "starting_structure": "a calculated one from the Alexandria database"}, "ground_state": {"method": "r²SCAN", "program": "dft", "energy_above_hull_meV_per_atom": 51, "magnetic_order": "none"}, "notes_on_the_results": {"notes": ["On their own k-mesh, these sums have 0.28 states per eV and atom at the Fermi level."]}, "run_times": {"this_property": ["r²SCAN single point with band energies, 3 runs (8 atoms, 500 k-points): from 4 s (bands at 40 k-points) to 10 s (bands at 320 k-points) on 4 vCPUs, summing to 23 s.", "BoltzTraP2, band interpolation and Boltzmann transport, 2 runs (8 atoms, 6 bands): 19 s (85 irreducible k-points) and 21 s (40 irreducible k-points) on 4 vCPUs (AMD EPYC).", "Together these used 4.2 vCPU-minutes."]}}